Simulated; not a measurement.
{"formula": "Pt3Sb", "space_group": "I4/mmm", "property": "phonon spectrum", "method": {"name": "harmonic phonons by finite displacements in r²SCAN", "program": "Our DFT code for the forces and phonopy 4.13 for the interpolation, with our own scripts for the force constants and sums", "known_error": "In our tests of r²SCAN, 11 of 136 crystals with a measured structure had an imaginary mode, and in 7 crystals whose lowest mode was at 20i to 73i cm⁻¹, VASP's lay within 9 cm⁻¹ of it."}, "notes": ["The force constants are from frozen waves at 10 distinct wavevectors, on a superlattice that is at least 11 Å across.", "The electrons are smeared by 0.15 eV, which weakens any anomaly that comes from the Fermi surface.", "The zone's boundary is listed only where a wave doubles the cell.", "In a metal an imaginary mode can depend on the functional: in our test on a compound without moments, one of about 70i cm⁻¹ in r²SCAN was a real 75 in PBEsol.", "The k-points can move a metal's low modes far: in our tests a denser mesh raised one by half in one metal, and made a large imaginary one real in another.", "The dispersion's lines are in the reciprocal axes of the conventional cell, and run from Γ up to the wave that doubles the primitive cell. A point with * is interpolated, which is least sure for the lowest branches, and can make a real mode imaginary.", "A negative frequency is an imaginary one.", "Wavevectors q are in the reciprocal axes of the conventional cell.", "The values leave out spin–orbit coupling."], "caution": "Some of these results are doubtful; see the notes after them.", "structure": {"cell": {"a": 3.951, "c": 17.229}, "sites": [["Pt", "4c", 0, 0.5, 0], ["Pt", "4d", 0, 0.5, 0.25], ["Pt", "4e", 0, 0, 0.1135], ["Sb", "4e", 0, 0, 0.3641]], "relaxed_in": "r²SCAN", "starting_structure": "a calculated one from the Materials Project"}, "values": {"has_imaginary_modes": true, "most_imaginary_frequency_cm-1": -50, "most_imaginary_at": "q = (1/2, 1/2, 1/2)", "highest_frequency_cm-1": 190, "optical_frequencies_at_gamma_cm-1": [-17, 37, 37, 39, 50, 50, 62, 62, 79, 104, 104, 108, 108, 116, 123, 148, 152, 164, 164, 165, 165], "frequencies_at_zone_boundary_cm-1": {"q = (1/2, 1/2, 0)": [-50, -44, -29, 34, 40, 41, 43, 63, 72, 73, 77, 90, 102, 103, 109, 109, 131, 138, 144, 146, 152, 170, 171, 190], "q = (1/2, 0, 1/2)": [-18, 32, 48, 56, 67, 70, 76, 81, 82, 89, 89, 90, 94, 104, 124, 125, 127, 130, 131, 134, 146, 159, 161, 163], "q = (0, 0, 1)": [-15, 25, 25, 28, 28, 55, 55, 56, 58, 62, 62, 79, 98, 98, 114, 114, 114, 134, 152, 152, 158, 158, 170, 170]}, "dispersion_cm-1": {"(ζ, 0, 0)": {"ζ = 0": [-17, 0, 0, 0, 37, 37, 39, 50, 50, 62, 62, 79, 104, 104, 108, 108, 116, 123, 148, 152, 164, 164, 165, 165], "ζ = 1/4*": [-12, 11, 32, 43, 55, 58, 58, 64, 68, 72, 75, 100, 101, 105, 113, 113, 127, 132, 144, 146, 151, 157, 158, 164], "ζ = 1/2": [-18, 32, 48, 56, 66, 70, 75, 80, 83, 88, 89, 90, 93, 105, 124, 125, 127, 130, 131, 134, 146, 158, 161, 163], "ζ = 2/3*": [-25, 28, 42, 53, 54, 65, 69, 70, 78, 83, 84, 95, 97, 116, 117, 118, 119, 136, 139, 139, 154, 154, 158, 164], "ζ = 3/4*": [-24, 29, 38, 44, 51, 53, 62, 66, 72, 76, 79, 97, 101, 107, 115, 118, 120, 134, 139, 147, 151, 157, 160, 165], "ζ = 1": [-15, 25, 25, 28, 28, 55, 55, 56, 58, 62, 62, 79, 98, 98, 114, 114, 114, 134, 152, 152, 158, 158, 170, 170]}, "(ζ, ζ, 0)": {"ζ = 0": [-17, 0, 0, 0, 37, 37, 39, 50, 50, 62, 62, 79, 104, 104, 108, 108, 116, 123, 148, 152, 164, 164, 165, 165], "ζ = 1/8*": [-16, 18, 20, 27, 35, 40, 51, 59, 62, 75, 78, 85, 103, 109, 110, 112, 123, 125, 144, 149, 153, 158, 165, 167], "ζ = 1/4": [-16, -15, 15, 30, 39, 41, 55, 71, 91, 93, 93, 96, 97, 106, 107, 117, 135, 139, 139, 142, 145, 147, 167, 174], "ζ = 3/8*": [-39, -29, -28, 30, 42, 43, 60, 65, 72, 82, 85, 94, 95, 106, 108, 125, 126, 142, 143, 144, 147, 159, 169, 185], "ζ = 1/2": [-50, -44, -29, 34, 40, 41, 43, 63, 72, 73, 77, 90, 102, 103, 109, 109, 131, 138, 144, 146, 152, 170, 171, 190]}, "(0, 0, ζ)": {"ζ = 0": [-17, 0, 0, 0, 37, 37, 39, 50, 50, 62, 62, 79, 104, 104, 108, 108, 116, 123, 148, 152, 164, 164, 165, 165], "ζ = 1/4*": [-17, 8, 8, 17, 36, 36, 50, 50, 50, 62, 62, 79, 102, 102, 109, 109, 115, 125, 149, 152, 162, 162, 167, 167], "ζ = 1/2": [-16, 15, 15, 32, 34, 34, 53, 53, 62, 62, 62, 79, 100, 100, 111, 111, 114, 131, 149, 152, 160, 160, 168, 168], "ζ = 3/4*": [-15, 21, 21, 31, 31, 46, 54, 54, 62, 62, 63, 79, 99, 99, 113, 113, 114, 133, 150, 153, 158, 158, 170, 170], "ζ = 1": [-15, 25, 25, 28, 28, 55, 55, 56, 58, 62, 62, 79, 98, 98, 114, 114, 114, 134, 152, 152, 158, 158, 170, 170]}}, "density_of_states": {"bin_width_cm-1": 10, "percent_of_modes": [0, 1, 3, 6, 6, 4, 5, 6, 8, 7, 6, 6, 5, 8, 9, 6, 6, 1, 1], "percent_imaginary": 6.2}, "mean_frequency_cm-1": null, "zero_point_energy_meV_per_atom": null, "vibrational_entropy_J_per_K_mol_atoms": null, "isochoric_heat_capacity_J_per_K_mol_atoms": null}, "ground_state": {"method": "r²SCAN", "program": "our DFT code", "energy_above_hull_meV_per_atom": 79, "magnetic_order": "none"}, "notes_on_the_results": {"notes": ["The imaginary modes weren't calculated again with more k-points, although too few can make one where the bands are steep.", "There are imaginary modes at 10 of the 10 wavevectors that were calculated. The lowest calculated mode is 50i cm⁻¹ at q = (1/2, 1/2, 1/2). It has 100% of its kinetic energy on Pt, and moves the atoms mostly perpendicular to c. Pt moves furthest. So the crystal, as calculated, would distort at 0 K, unless zero-point motion prevents it. Heat can make such a structure stable, which harmonic phonons can't show.", "The sums over the modes don't count as values, since they need every mode to be real. With every imaginary mode, which is 6.2% of all, taken as a real one of the same size, the sums over the zone give a mean frequency of 96 cm⁻¹, a zero-point energy of 17.9 meV per atom, and at 298 K an entropy of 48.4 and a heat capacity of 24.4 J/(K·mol of atoms).", "The remaining notes are on the crystal's structure and ground state.", "Spin–orbit coupling takes the ground state's density of states at the Fermi level from 0.13 to 0.18 per eV per atom."]}, "run_times": {"this_property": ["Our DFT code, r²SCAN single point (8 atoms, 1,024 k-points): 19 s on 4 vCPUs (AMD EPYC).", "Our DFT code, r²SCAN single point, 48 runs: from 25 s (8 atoms, 1,024 k-points) to 3.5 min (32 atoms, 256 k-points) on 16 vCPUs, summing to 95 min.", "phonopy, phonon spectrum and thermal properties from given force constants (8 atoms): 1 s on 4 vCPUs (Intel Xeon).", "phonopy, phonon density of states from given force constants (8 atoms): 1 s on 4 vCPUs (Intel Xeon).", "phonopy, phonon dispersion from given force constants (8 atoms): 1 s on 4 vCPUs (Intel Xeon).", "Together these used 25 vCPU-hours."]}}